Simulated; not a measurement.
{"formula": "Ca3Cu2O4F2", "space_group": "I4/mmm", "property": "relaxed structure and formation energy", "method": {"name": "r²SCAN+U (U = 3 eV on Cu)", "program": "dft", "known_error": "On oxides, oxysalts and halides of mono- and divalent Cu in our tests, each left out of the fit of its elements' energies, it missed measured formation enthalpies by 0.02 eV per atom on average. Its competing phases and elements may have used any of our builds. Put on one zero, their energies agreed within 0.13 meV per atom in nine of ten, but about one magnetic run in fifty ended in another state."}, "notes": ["A learned potential took the relaxation's first steps, and DFT finished it. No distortion of lower symmetry was looked for, except any that an order of spins or orbitals brings, so the crystal may be unstable against one.", "The hull is built from a list of measured and predicted phases of these elements, in the same method. Most of those were relaxed by a learned potential and then loosely by DFT, which in a few left the potential's cell as it was.", "The energies of the metals with a U, and of O₂, F₂ and Cl₂, each have a shift that is fitted to measured formation enthalpies.", "A label such as Ca1 counts that element's sites, in the structure's order.", "The formation energy is relative to fcc Ca, Cu's fitted energy, O₂'s fitted energy and F₂'s fitted energy.", "Our list of phases has no other structure of this formula, so none was compared.", "Its gap is called direct or indirect in the zone of the magnetic cell, which is twice as large as the crystal's primitive cell and folds its bands.", "In our tests on ten oxides and oxychlorides of divalent Cu, the gap in r²SCAN with a U missed measured ones by 0.4 eV on average, and was from 1.0 too narrow to 0.4 too wide.", "r²SCAN+U can choose the wrong magnetic order, or give one to a crystal that really has none."], "caution": "Some of these results are doubtful; see the notes after them.", "values": {"formation_energy_eV_per_atom": -2.593, "energy_above_hull_meV_per_atom": 69, "band_gap_eV": 1.24, "gap_is_direct": false, "least_direct_gap_eV": 2.07, "density_g_per_cm3": 4.28, "volume_Å3_per_atom": 12.33, "magnetic_order": "antiferromagnetic", "kind_of_order_is_decided_in_this_method": true, "net_moment_μB_per_formula_unit": 0.0, "dimensions_of_bonding": 3, "is_polar": false, "nearest_neighbours_Å": {"Cu–O": 1.91, "Ca–F": 2.24, "Ca–O": 2.43}, "neighbours": {"Ca1": "8 O at 2.49 Å [CaO₈ cube]", "Ca2": "5 F (1 at 2.24 and 4 at 2.83 Å) and 4 O at 2.43 Å", "Cu": "4 O at 1.91 Å and 1 F at 2.40 Å", "O": "2 Cu at 1.91 Å (177° apart) and 4 Ca (2 at 2.43 and 2 at 2.49 Å)", "F": "5 Ca (1 at 2.24 and 4 at 2.83 Å) and 1 Cu at 2.40 Å"}, "shortest_distances_of_other_pairs_Å": {"Cu–Cu": 3.09, "Ca–Ca": 3.1, "Ca–Cu": 3.11}, "lowest_mixture_of_other_formulas": [{"formula": "Ca2CuO3", "space_group": "Immm", "share_of_atoms": 0.436, "formation_energy_eV_per_atom": -2.476, "structure_is_from": "the Materials Project"}, {"formula": "CaCu3O4", "space_group": "Pm-3n", "share_of_atoms": 0.291, "formation_energy_eV_per_atom": -1.446, "structure_is_from": "the Materials Project"}, {"formula": "CaF2", "space_group": "Fm-3m", "share_of_atoms": 0.273, "formation_energy_eV_per_atom": -4.259, "structure_is_from": "the Materials Project"}], "energy_above_that_mixture_meV_per_atom": 69}, "structure": {"cell": {"a": 3.821, "c": 18.583}, "sites": [["Ca", "2a", 0, 0, 0], ["Ca", "4e", 0, 0, 0.1669], ["Cu", "4e", 0, 0, 0.4168], ["O", "8g", 0, 0.5, 0.086], ["F", "4e", 0, 0, 0.2875]], "relaxed_in": "r²SCAN+U (U = 3 eV on Cu)", "before_relaxation": {"source": "a calculated one from the Open Quantum Materials Database", "space_group": "I4/mmm", "cell": {"a": 3.789, "c": 18.517}, "sites": [["Ca", "2a", 0, 0, 0], ["Ca", "4e", 0, 0, 0.1674], ["Cu", "4e", 0, 0, 0.4183], ["O", "8g", 0, 0.5, 0.0857], ["F", "4e", 0, 0, 0.2874]]}}, "notes_on_the_results": {"notes": ["Through its 8 O, Ca1 shares faces with 2 Ca, edges with 4 Ca and 8 Cu, and corners with 8 Ca. Through its 4 O and 5 F, Ca2 shares faces with 5 Ca and 4 Cu, edges with 4 Ca, and corners with 8 Ca and 1 Cu. Through its 4 O and 1 F, Cu shares faces with 4 Ca, edges with 4 Ca, and corners with 1 Ca and 4 Cu (Cu–O–Cu 177°).", "Occupations of the d shells' natural orbitals, out of 1 for each spin, with U = 3 eV on Cu: Cu, majority 1.00 × 3, 0.98, 0.97 and minority 1.00 × 3, 0.97, 0.44.", "The electrons with a U may settle in several states, and this is the lowest that a search found in this cell."]}, "run_times": {"relaxation_and_ground_state": ["The learned potential PET-MAD, first guess at the structure, which DFT may not use (11 atoms): 11 s on 4 vCPUs (AMD EPYC).", "r²SCAN+U single point, 16 runs: from 6 s (11 atoms, 72 k-points, spin-polarised) to 24 s (22 atoms, 64 k-points, spin-polarised, light settings) on 4 vCPUs (AMD EPYC), summing to 3.3 min.", "r²SCAN+U single point, 2 runs (22 atoms, 100 k-points, spin-polarised, light settings): 13 to 17 s each on 16 vCPUs (AMD EPYC).", "r²SCAN+U search for the lowest filling of the orbitals, 3 runs (spin-polarised, light settings): from 6 s to 17 s (both of those: 11 atoms, 25 k-points) on 4 vCPUs (AMD EPYC), summing to 39 s.", "r²SCAN+U relaxation, 5 runs (spin-polarised): from 13 s (11 atoms, 288 k-points, 6 steps) to 26 s (11 atoms, 288 k-points, 7 steps) on 16 vCPUs (AMD EPYC), summing to 1.7 min.", "r²SCAN+U single point with band energies, 4 runs (22 atoms, 144 k-points, spin-polarised): from 17 s (bands at 10 k-points) to 34 s (bands at 62 k-points) on 16 vCPUs (AMD EPYC), summing to 97 s.", "Together these used 77 vCPU-minutes."]}}